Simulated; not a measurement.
{"formula": "C7H6INO4S", "space_group": "P2_1/c", "property": "orbital make-up of the electronic states", "method": {"name": "r²SCAN+rVV10, with Löwdin's projections of the states", "program": "our DFT code", "known_error": "In our tests on 61 crystals, our DFT code and VASP agreed within 0.05 eV on a centre and 1 point on a share nine times in ten, but another choice of orbitals often changes a share by 10 to 60% of itself, and typically moves a centre by 0.1 eV, or by 0.3 for an early metal's d and 0.7 for a metal's p."}, "notes": ["Our DFT code projects the states on free atoms' orbitals, made orthogonal by Löwdin's method, and our own script averages over energy, so counts and shares are approximate.", "A shell's centre is the mean energy of the middle 80% of its filled states, over all its element's atoms, and its marks are the means around their 10% and 90% points. Its count includes its share of the bonds, so a formally empty shell has one too.", "Energies are from the valence-band top, and states are counted down to −12 eV. A shell may have gaps between its marks, so its centre is a mean and needn't be a level. Weight in a distant band can pull a mark far out, and the centre too.", "The shares of the highest filled and the lowest empty state are means over any states that are degenerate with them. Those within 0.3 eV can differ, since a flatter band nearby can outweigh that state.", "The rest of the states lies in shells that aren't named, such as most elements' outer s, or in no orbital, as between the atoms.", "These states are calculated without spin–orbit coupling, which would split I 5p.", "The remaining notes are on the crystal's structure and ground state.", "In a crystal of molecules, the gap in r²SCAN+rVV10 was typically 35 to 45% narrower than by G₀W₀ in our tests."], "caution": "Some of these results are doubtful; see the notes after them.", "structure": {"cell": {"a": 8.281, "b": 8.939, "c": 15.197, "beta": 122.74}, "sites": [["C", "4e", 0.0232, 0.0702, 0.3991], ["C", "4e", 0.0447, 0.2234, 0.3961], ["C", "4e", 0.1086, 0.6674, 0.6685], ["C", "4e", 0.1845, 0.5134, 0.9695], ["C", "4e", 0.2236, 0.2105, 0.9605], ["C", "4e", 0.3614, 0.0555, 0.5352], ["C", "4e", 0.3852, 0.2092, 0.5311], ["H", "4e", 0.1167, 0.5195, 0.1509], ["H", "4e", 0.1719, 0.6334, 0.9747], ["H", "4e", 0.4125, 0.0661, 0.8184], ["H", "4e", 0.4835, -0.0109, 0.5916], ["H", "4e", 0.5252, 0.1309, 0.7691], ["H", "4e", 0.5227, 0.2376, 0.0824], ["O", "4e", 0.2405, 0.5727, 0.5232], ["O", "4e", 0.2792, 0.6971, 0.7269], ["O", "4e", 0.302, 0.526, 0.3852], ["O", "4e", 0.3969, 0.1079, 0.7552], ["N", "4e", 0.0328, 0.5259, 0.6532], ["S", "4e", 0.2032, 0.0174, 0.9357], ["I", "4e", 0.2053, 0.1704, 0.2049]], "relaxed_in": "r²SCAN+rVV10", "starting_structure": "a measured one from the Crystallography Open Database"}, "values": {"filled_shells": {"C 2p": {"electrons_per_atom": 2.7, "centre_eV": -4.66, "lower_mark_eV": -9.3, "upper_mark_eV": -1.0}, "H 1s": {"electrons_per_atom": 0.6, "centre_eV": -5.98, "lower_mark_eV": -9.4, "upper_mark_eV": -3.1}, "O 2p": {"electrons_per_atom": 4.8, "centre_eV": -3.86, "lower_mark_eV": -7.6, "upper_mark_eV": -1.3}, "N 2p": {"electrons_per_atom": 3.5, "centre_eV": -4.14, "lower_mark_eV": -9.0, "upper_mark_eV": -0.7}, "S 3p": {"electrons_per_atom": 1.5, "centre_eV": -7.37, "lower_mark_eV": -10.2, "upper_mark_eV": -4.2}, "I 5p": {"electrons_per_atom": 4.6, "centre_eV": -1.29, "lower_mark_eV": -5.3, "upper_mark_eV": -0.2}}, "shares_within_0.3_eV_of_the_valence_band_top_percent": {"I 5p": 56, "C 2p": 19, "N 2p": 16, "O 2p": 7, "the rest": 1}, "shares_within_0.3_eV_of_the_conduction_band_bottom_percent": {"C 2p": 67, "O 2p": 15, "I 5p": 5, "N 2p": 4, "S 3p": 3, "H 1s": 1, "the rest": 5}, "shares_of_the_highest_filled_state_percent": {"I 5p": 53, "C 2p": 24, "N 2p": 15, "O 2p": 6, "the rest": 1}, "shares_of_the_lowest_empty_state_percent": {"C 2p": 72, "O 2p": 15, "N 2p": 4, "S 3p": 2, "I 5p": 2, "the rest": 4}}, "ground_state": {"method": "r²SCAN+rVV10", "program": "our DFT code", "energy_above_hull_meV_per_atom": 281, "magnetic_order": "none"}, "notes_on_the_results": {"notes": ["What a shell has below the lowest energy that is counted, as in the 2s bands of N, O and F, is left out, so its count can be short. That limit may run through a band here, so the marks and centres of S 3p may depend on it."]}, "run_times": {"this_property": ["Our DFT code, r²SCAN+rVV10 single point with density of states (80 atoms, 3×3×3 k-mesh, 245-point k-mesh for the density of states): 6.0 min on 16 vCPUs (Intel Xeon)."]}}